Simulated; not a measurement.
{"formula": "Mg30ZnNiO32", "space_group": "P4/mmm", "property": "infrared spectrum", "method": {"name": "r²SCAN+U (U = 2.4 eV on Ni), from the harmonic vibrations at Γ and the Born charges, with those charges from Berry phases, and with the electronic permittivity in HSE06", "program": "dft", "known_error": "In our tests of r²SCAN on 200 measured infrared and Raman lines of 41 crystals, half of the frequencies were within 1.6% and nine in ten within 7%, soft ones worst, but no intensity was compared with a measurement; none of those tests was on a magnet."}, "notes": ["In our tests HSE06's electronic permittivity was 5% below the measured one in MnO, and 7 to 25% below PBEsol+U's in four oxides.", "By symmetry, the optical modes are 15A1g + 12B1g + 10B2g + 19Eg, seen in Raman spectra alone; 20A2u + 32Eu, seen in infrared spectra alone; and 3A1u + 9A2g + 6B1u + 12B2u, seen in neither.", "Only a few kinds of bond are examined in naming a mode's motion, so it may also stretch others.", "The lines are at their harmonic, transverse frequencies. Stability away from Γ wasn't calculated. Intensities are areas, averaged over directions and for a mole of the formula as it's written. A relative one has the largest as 100, and is null where symmetry forbids the line. Brackets give the direction of the field that is absorbed. Only the main shares of the kinetic energy are given.", "The remaining notes are on the crystal's structure and ground state.", "In our tests on oxides of divalent Mn or Ni, the gap in r²SCAN with a U was mostly too narrow, by up to 1.8 eV.", "r²SCAN+U can choose the wrong magnetic order, or give one to a crystal that really has none."], "caution": "The crystal's structure or ground state is in some doubt; see the notes after the results.", "structure": {"cell": {"a": 8.411, "c": 8.411}, "sites": [["Mg", "1a", 0, 0, 0], ["Mg", "1c", 0.5, 0.5, 0], ["Mg", "2e", 0, 0.5, 0.5], ["Mg", "2f", 0, 0.5, 0], ["Mg", "4j", 0.2501, 0.2501, 0], ["Mg", "4k", 0.2505, 0.2505, 0.5], ["Mg", "8s", 0.25, 0, 0.2502], ["Mg", "8t", 0.2505, 0.5, 0.2506], ["Zn", "1b", 0, 0, 0.5], ["Ni", "1d", 0.5, 0.5, 0.5], ["O", "2g", 0, 0, 0.2472], ["O", "2h", 0.5, 0.5, 0.2488], ["O", "4i", 0, 0.5, 0.25], ["O", "4l", 0.2502, 0, 0], ["O", "4m", 0.253, 0, 0.5], ["O", "4n", 0.2502, 0.5, 0], ["O", "4o", 0.249, 0.5, 0.5], ["O", "8r", 0.25, 0.25, 0.2504]], "relaxed_in": "r²SCAN+U (U = 2.4 eV on Ni)", "starting_structure": "a calculated one from the Materials Project"}, "values": {"infrared_active_lines": 52, "strongest_line_cm-1": 396, "its_intensity_km_per_mol": 21007, "total_intensity_km_per_mol": 38048, "highest_polar_longitudinal_frequency_cm-1": 714, "lines": [{"frequency_cm-1": 164, "symmetry": "A2u (∥ c)", "relative_intensity": 0, "raman_active": false, "kinetic_energy": "Zn 73%"}, {"frequency_cm-1": 165, "symmetry": "Eu (⊥ c)", "relative_intensity": 0, "raman_active": false, "kinetic_energy": "Zn 81%"}, {"frequency_cm-1": 195, "symmetry": "Eu (⊥ c)", "relative_intensity": 0, "raman_active": false, "kinetic_energy": "Ni 58%, Mg 27%, O 15%"}, {"frequency_cm-1": 207, "symmetry": "A2u (∥ c)", "relative_intensity": 0, "raman_active": false, "kinetic_energy": "Ni 60%, Mg 18%"}, {"frequency_cm-1": 215, "symmetry": "B2g", "relative_intensity": null, "raman_active": true, "kinetic_energy": "Mg 72%, O 28%"}, {"frequency_cm-1": 218, "symmetry": "Eg", "relative_intensity": null, "raman_active": true, "kinetic_energy": "Mg 72%, O 28%"}, {"frequency_cm-1": 219, "symmetry": "Eg", "relative_intensity": null, "raman_active": true, "kinetic_energy": "Mg 72%, O 28%"}, {"frequency_cm-1": 219, "symmetry": "B2u", "relative_intensity": null, "raman_active": false, "kinetic_energy": "Mg 73%, O 27%"}, {"frequency_cm-1": 222, "symmetry": "A2g", "relative_intensity": null, "raman_active": false, "kinetic_energy": "Mg 72%, O 28%"}, {"frequency_cm-1": 236, "symmetry": "Eu (⊥ c)", "relative_intensity": 0, "raman_active": false, "kinetic_energy": "Mg 70%, O 24%"}, {"frequency_cm-1": 246, "symmetry": "Eu (⊥ c)", "relative_intensity": 0, "raman_active": false, "kinetic_energy": "Mg 64%, Ni 21%"}, {"frequency_cm-1": 249, "symmetry": "A2u (∥ c)", "relative_intensity": 0, "raman_active": false, "kinetic_energy": "Mg 70%, O 17%"}, {"frequency_cm-1": 264, "symmetry": "A1g", "relative_intensity": null, "raman_active": true, "kinetic_energy": "Mg 93%"}, {"frequency_cm-1": 265, "symmetry": "B1g", "relative_intensity": null, "raman_active": true, "kinetic_energy": "Mg 92%"}, {"frequency_cm-1": 265, "symmetry": "B2u", "relative_intensity": null, "raman_active": false, "kinetic_energy": "Mg 93%"}, {"frequency_cm-1": 267, "symmetry": "B1g", "relative_intensity": null, "raman_active": true, "kinetic_energy": "Mg 93%"}, {"frequency_cm-1": 268, "symmetry": "Eg", "relative_intensity": null, "raman_active": true, "kinetic_energy": "Mg 92%"}, {"frequency_cm-1": 268, "symmetry": "A2g", "relative_intensity": null, "raman_active": false, "kinetic_energy": "Mg 93%"}, {"frequency_cm-1": 270, "symmetry": "Eu (⊥ c)", "relative_intensity": 0, "raman_active": false, "kinetic_energy": "Mg 94%"}, {"frequency_cm-1": 275, "symmetry": "B2u", "relative_intensity": null, "raman_active": false, "kinetic_energy": "Mg 99%"}, {"frequency_cm-1": 275, "symmetry": "Eu (⊥ c)", "relative_intensity": 0, "raman_active": false, "kinetic_energy": "Mg 99%"}, {"frequency_cm-1": 278, "symmetry": "B1u", "relative_intensity": null, "raman_active": false, "kinetic_energy": "Mg 100%"}, {"frequency_cm-1": 279, "symmetry": "A1u", "relative_intensity": null, "raman_active": false, "kinetic_energy": "Mg 100%"}, {"frequency_cm-1": 284, "symmetry": "Eu (⊥ c)", "relative_intensity": 0, "raman_active": false, "kinetic_energy": "Mg 82%"}, {"frequency_cm-1": 285, "symmetry": "A2u (∥ c)", "relative_intensity": 0, "raman_active": false, "kinetic_energy": "Mg 92%"}, {"frequency_cm-1": 288, "symmetry": "Eu (⊥ c)", "relative_intensity": 0, "raman_active": false, "kinetic_energy": "Mg 87%"}, {"frequency_cm-1": 292, "symmetry": "B2u", "relative_intensity": null, "raman_active": false, "kinetic_energy": "Mg 85%"}, {"frequency_cm-1": 292, "symmetry": "Eu (⊥ c)", "relative_intensity": 0, "raman_active": false, "kinetic_energy": "Mg 85%"}, {"frequency_cm-1": 306, "symmetry": "A2u (∥ c)", "relative_intensity": 0, "raman_active": false, "kinetic_energy": "Mg 87%"}, {"frequency_cm-1": 317, "symmetry": "B2g", "relative_intensity": null, "raman_active": true, "kinetic_energy": "Mg 89%"}, {"frequency_cm-1": 320, "symmetry": "Eg", "relative_intensity": null, "raman_active": true, "kinetic_energy": "Mg 89%"}, {"frequency_cm-1": 321, "symmetry": "Eg", "relative_intensity": null, "raman_active": true, "kinetic_energy": "Mg 89%"}, {"frequency_cm-1": 324, "symmetry": "B1g", "relative_intensity": null, "raman_active": true, "kinetic_energy": "Mg 68%, O 32%"}, {"frequency_cm-1": 325, "symmetry": "A1g", "relative_intensity": null, "raman_active": true, "kinetic_energy": "Mg 69%, O 31%"}, {"frequency_cm-1": 325, "symmetry": "A1u", "relative_intensity": null, "raman_active": false, "kinetic_energy": "Mg 90%"}, {"frequency_cm-1": 325, "symmetry": "B1u", "relative_intensity": null, "raman_active": false, "kinetic_energy": "Mg 90%"}, {"frequency_cm-1": 325, "symmetry": "A2g", "relative_intensity": null, "raman_active": false, "kinetic_energy": "Mg 89%"}, {"frequency_cm-1": 326, "symmetry": "B1u", "relative_intensity": null, "raman_active": false, "kinetic_energy": "Mg 90%"}, {"frequency_cm-1": 327, "symmetry": "A2u (∥ c)", "relative_intensity": 0, "raman_active": false, "kinetic_energy": "Mg 72%, O 27%"}, {"frequency_cm-1": 327, "symmetry": "Eu (⊥ c)", "relative_intensity": 0, "raman_active": false, "kinetic_energy": "Mg 73%, O 27%"}, {"frequency_cm-1": 329, "symmetry": "A1g", "relative_intensity": null, "raman_active": true, "kinetic_energy": "Mg 71%, O 29%"}, {"frequency_cm-1": 332, "symmetry": "A2u (∥ c)", "relative_intensity": 0, "raman_active": false, "kinetic_energy": "Mg 68%, O 22%"}, {"frequency_cm-1": 341, "symmetry": "A1g", "relative_intensity": null, "raman_active": true, "kinetic_energy": "Mg 81%, O 19%"}, {"frequency_cm-1": 342, "symmetry": "Eu (⊥ c)", "relative_intensity": 0, "raman_active": false, "kinetic_energy": "Mg 93%"}, {"frequency_cm-1": 342, "symmetry": "B1g", "relative_intensity": null, "raman_active": true, "kinetic_energy": "Mg 77%, O 23%"}, {"frequency_cm-1": 344, "symmetry": "A2u (∥ c)", "relative_intensity": 0, "raman_active": false, "kinetic_energy": "Mg 95%"}, {"frequency_cm-1": 348, "symmetry": "B1g", "relative_intensity": null, "raman_active": true, "kinetic_energy": "Mg 99%"}, {"frequency_cm-1": 356, "symmetry": "Eu (⊥ c)", "relative_intensity": 1, "raman_active": false, "kinetic_energy": "Mg 80%"}, {"frequency_cm-1": 357, "symmetry": "A1g", "relative_intensity": null, "raman_active": true, "kinetic_energy": "O 79%, Mg 21%"}, {"frequency_cm-1": 359, "symmetry": "B1g", "relative_intensity": null, "raman_active": true, "kinetic_energy": "O 71%, Mg 29%"}, {"frequency_cm-1": 364, "symmetry": "B2g", "relative_intensity": null, "raman_active": true, "kinetic_energy": "O 100%", "motion": "stretches Mg–O"}, {"frequency_cm-1": 364, "symmetry": "Eg", "relative_intensity": null, "raman_active": true, "kinetic_energy": "O 97%", "motion": "stretches Mg–O"}, {"frequency_cm-1": 365, "symmetry": "A2g", "relative_intensity": null, "raman_active": false, "kinetic_energy": "O 99%", "motion": "stretches Mg–O"}, {"frequency_cm-1": 365, "symmetry": "Eg", "relative_intensity": null, "raman_active": true, "kinetic_energy": "O 99%", "motion": "stretches Mg–O"}, {"frequency_cm-1": 370, "symmetry": "Eu (⊥ c)", "relative_intensity": 0, "raman_active": false, "kinetic_energy": "Mg 85%"}, {"frequency_cm-1": 372, "symmetry": "B2u", "relative_intensity": null, "raman_active": false, "kinetic_energy": "O 63%, Mg 37%"}, {"frequency_cm-1": 372, "symmetry": "B1g", "relative_intensity": null, "raman_active": true, "kinetic_energy": "O 94%", "motion": "stretches Mg–O"}, {"frequency_cm-1": 374, "symmetry": "A1g", "relative_intensity": null, "raman_active": true, "kinetic_energy": "O 91%"}, {"frequency_cm-1": 374, "symmetry": "Eg", "relative_intensity": null, "raman_active": true, "kinetic_energy": "O 78%, Mg 22%"}, {"frequency_cm-1": 374, "symmetry": "Eu (⊥ c)", "relative_intensity": 0, "raman_active": false, "kinetic_energy": "O 79%, Mg 21%"}, {"frequency_cm-1": 375, "symmetry": "A2g", "relative_intensity": null, "raman_active": false, "kinetic_energy": "O 89%", "motion": "stretches Mg–O"}, {"frequency_cm-1": 375, "symmetry": "Eu (⊥ c)", "relative_intensity": 0, "raman_active": false, "kinetic_energy": "O 84%, Mg 16%"}, {"frequency_cm-1": 377, "symmetry": "A2u (∥ c)", "relative_intensity": 1, "raman_active": false, "kinetic_energy": "O 81%, Mg 18%"}, {"frequency_cm-1": 377, "symmetry": "B1g", "relative_intensity": null, "raman_active": true, "kinetic_energy": "O 92%"}, {"frequency_cm-1": 378, "symmetry": "B2g", "relative_intensity": null, "raman_active": true, "kinetic_energy": "Mg 98%"}, {"frequency_cm-1": 379, "symmetry": "Eg", "relative_intensity": null, "raman_active": true, "kinetic_energy": "Mg 95%"}, {"frequency_cm-1": 380, "symmetry": "B2u", "relative_intensity": null, "raman_active": false, "kinetic_energy": "Mg 69%, O 31%"}, {"frequency_cm-1": 380, "symmetry": "Eg", "relative_intensity": null, "raman_active": true, "kinetic_energy": "Mg 85%, O 15%"}, {"frequency_cm-1": 380, "symmetry": "A2g", "relative_intensity": null, "raman_active": false, "kinetic_energy": "Mg 95%"}, {"frequency_cm-1": 396, "symmetry": "Eu (⊥ c)", "relative_intensity": 100, "raman_active": false, "kinetic_energy": "O 54%, Mg 45%", "motion": "stretches Mg–O"}, {"frequency_cm-1": 397, "symmetry": "A2u (∥ c)", "relative_intensity": 55, "raman_active": false, "kinetic_energy": "O 58%, Mg 41%", "motion": "stretches Mg–O"}, {"frequency_cm-1": 404, "symmetry": "A2u (∥ c)", "relative_intensity": 2, "raman_active": false, "kinetic_energy": "Mg 69%, O 29%"}, {"frequency_cm-1": 407, "symmetry": "Eu (⊥ c)", "relative_intensity": 15, "raman_active": false, "kinetic_energy": "Mg 74%, O 25%"}, {"frequency_cm-1": 410, "symmetry": "Eu (⊥ c)", "relative_intensity": 1, "raman_active": false, "kinetic_energy": "Mg 72%, O 27%"}, {"frequency_cm-1": 413, "symmetry": "B1g", "relative_intensity": null, "raman_active": true, "kinetic_energy": "Mg 72%, O 28%"}, {"frequency_cm-1": 414, "symmetry": "B2u", "relative_intensity": null, "raman_active": false, "kinetic_energy": "Mg 69%, O 31%"}, {"frequency_cm-1": 415, "symmetry": "B2g", "relative_intensity": null, "raman_active": true, "kinetic_energy": "Mg 69%, O 31%"}, {"frequency_cm-1": 415, "symmetry": "Eg", "relative_intensity": null, "raman_active": true, "kinetic_energy": "Mg 69%, O 31%"}, {"frequency_cm-1": 416, "symmetry": "A1g", "relative_intensity": null, "raman_active": true, "kinetic_energy": "Mg 72%, O 28%"}, {"frequency_cm-1": 420, "symmetry": "A2u (∥ c)", "relative_intensity": 0, "raman_active": false, "kinetic_energy": "Mg 95%"}, {"frequency_cm-1": 421, "symmetry": "A1g", "relative_intensity": null, "raman_active": true, "kinetic_energy": "Mg 73%, O 27%"}, {"frequency_cm-1": 421, "symmetry": "B2g", "relative_intensity": null, "raman_active": true, "kinetic_energy": "O 70%, Mg 30%", "motion": "stretches Mg–O"}, {"frequency_cm-1": 421, "symmetry": "Eu (⊥ c)", "relative_intensity": 0, "raman_active": false, "kinetic_energy": "O 61%, Mg 38%", "motion": "stretches Mg–O"}, {"frequency_cm-1": 422, "symmetry": "Eg", "relative_intensity": null, "raman_active": true, "kinetic_energy": "O 70%, Mg 30%", "motion": "stretches Mg–O"}, {"frequency_cm-1": 422, "symmetry": "Eu (⊥ c)", "relative_intensity": 0, "raman_active": false, "kinetic_energy": "O 68%, Mg 32%", "motion": "stretches Mg–O"}, {"frequency_cm-1": 422, "symmetry": "Eg", "relative_intensity": null, "raman_active": true, "kinetic_energy": "O 72%, Mg 28%", "motion": "stretches Mg–O"}, {"frequency_cm-1": 422, "symmetry": "B2u", "relative_intensity": null, "raman_active": false, "kinetic_energy": "O 70%, Mg 30%", "motion": "stretches Mg–O"}, {"frequency_cm-1": 423, "symmetry": "A2u (∥ c)", "relative_intensity": 0, "raman_active": false, "kinetic_energy": "O 61%, Mg 39%", "motion": "stretches Mg–O"}, {"frequency_cm-1": 423, "symmetry": "A2g", "relative_intensity": null, "raman_active": false, "kinetic_energy": "O 72%, Mg 28%", "motion": "stretches Mg–O"}, {"frequency_cm-1": 424, "symmetry": "Eu (⊥ c)", "relative_intensity": 0, "raman_active": false, "kinetic_energy": "Mg 82%, O 18%"}, {"frequency_cm-1": 443, "symmetry": "Eu (⊥ c)", "relative_intensity": 0, "raman_active": false, "kinetic_energy": "O 95%", "motion": "stretches Mg–O"}, {"frequency_cm-1": 445, "symmetry": "B2u", "relative_intensity": null, "raman_active": false, "kinetic_energy": "O 98%", "motion": "stretches Mg–O"}, {"frequency_cm-1": 448, "symmetry": "B1g", "relative_intensity": null, "raman_active": true, "kinetic_energy": "O 100%"}, {"frequency_cm-1": 448, "symmetry": "A2u (∥ c)", "relative_intensity": 0, "raman_active": false, "kinetic_energy": "O 85%", "motion": "stretches Mg–O"}, {"frequency_cm-1": 448, "symmetry": "Eu (⊥ c)", "relative_intensity": 0, "raman_active": false, "kinetic_energy": "O 85%", "motion": "stretches Mg–O"}, {"frequency_cm-1": 449, "symmetry": "A1g", "relative_intensity": null, "raman_active": true, "kinetic_energy": "O 98%"}, {"frequency_cm-1": 450, "symmetry": "B2u", "relative_intensity": null, "raman_active": false, "kinetic_energy": "O 86%", "motion": "stretches Mg–O"}, {"frequency_cm-1": 452, "symmetry": "Eu (⊥ c)", "relative_intensity": 0, "raman_active": false, "kinetic_energy": "O 89%", "motion": "stretches Mg–O"}, {"frequency_cm-1": 452, "symmetry": "A1g", "relative_intensity": null, "raman_active": true, "kinetic_energy": "O 97%"}, {"frequency_cm-1": 458, "symmetry": "B2g", "relative_intensity": null, "raman_active": true, "kinetic_energy": "O 89%", "motion": "stretches Mg–O"}, {"frequency_cm-1": 459, "symmetry": "Eu (⊥ c)", "relative_intensity": 0, "raman_active": false, "kinetic_energy": "O 89%", "motion": "stretches Mg–O"}, {"frequency_cm-1": 459, "symmetry": "Eg", "relative_intensity": null, "raman_active": true, "kinetic_energy": "O 89%", "motion": "stretches Mg–O"}, {"frequency_cm-1": 459, "symmetry": "A2u (∥ c)", "relative_intensity": 0, "raman_active": false, "kinetic_energy": "O 90%", "motion": "stretches Mg–O"}, {"frequency_cm-1": 460, "symmetry": "Eg", "relative_intensity": null, "raman_active": true, "kinetic_energy": "O 89%", "motion": "stretches Mg–O"}, {"frequency_cm-1": 462, "symmetry": "B1u", "relative_intensity": null, "raman_active": false, "kinetic_energy": "O 90%", "motion": "stretches Mg–O"}, {"frequency_cm-1": 462, "symmetry": "A2g", "relative_intensity": null, "raman_active": false, "kinetic_energy": "O 89%", "motion": "stretches Mg–O"}, {"frequency_cm-1": 462, "symmetry": "B1u", "relative_intensity": null, "raman_active": false, "kinetic_energy": "O 90%", "motion": "stretches Mg–O"}, {"frequency_cm-1": 463, "symmetry": "A1u", "relative_intensity": null, "raman_active": false, "kinetic_energy": "O 90%", "motion": "stretches Mg–O"}, {"frequency_cm-1": 497, "symmetry": "A2u (∥ c)", "relative_intensity": 0, "raman_active": false, "kinetic_energy": "O 97%", "motion": "stretches Mg–O"}, {"frequency_cm-1": 499, "symmetry": "Eu (⊥ c)", "relative_intensity": 0, "raman_active": false, "kinetic_energy": "O 97%", "motion": "stretches Mg–O"}, {"frequency_cm-1": 502, "symmetry": "Eu (⊥ c)", "relative_intensity": 0, "raman_active": false, "kinetic_energy": "O 98%", "motion": "stretches Mg–O"}, {"frequency_cm-1": 502, "symmetry": "B2g", "relative_intensity": null, "raman_active": true, "kinetic_energy": "O 99%", "motion": "stretches Mg–O"}, {"frequency_cm-1": 503, "symmetry": "Eg", "relative_intensity": null, "raman_active": true, "kinetic_energy": "O 99%", "motion": "stretches Mg–O"}, {"frequency_cm-1": 504, "symmetry": "Eg", "relative_intensity": null, "raman_active": true, "kinetic_energy": "O 99%", "motion": "stretches Mg–O"}, {"frequency_cm-1": 504, "symmetry": "B2u", "relative_intensity": null, "raman_active": false, "kinetic_energy": "O 99%", "motion": "stretches Mg–O"}, {"frequency_cm-1": 505, "symmetry": "A2g", "relative_intensity": null, "raman_active": false, "kinetic_energy": "O 99%", "motion": "stretches Mg–O"}, {"frequency_cm-1": 532, "symmetry": "A2u (∥ c)", "relative_intensity": 0, "raman_active": false, "kinetic_energy": "Mg 88%"}, {"frequency_cm-1": 533, "symmetry": "Eu (⊥ c)", "relative_intensity": 0, "raman_active": false, "kinetic_energy": "Mg 85%"}, {"frequency_cm-1": 551, "symmetry": "B1u", "relative_intensity": null, "raman_active": false, "kinetic_energy": "Mg 100%"}, {"frequency_cm-1": 554, "symmetry": "A2u (∥ c)", "relative_intensity": 0, "raman_active": false, "kinetic_energy": "O 92%"}, {"frequency_cm-1": 554, "symmetry": "Eu (⊥ c)", "relative_intensity": 0, "raman_active": false, "kinetic_energy": "O 92%"}, {"frequency_cm-1": 576, "symmetry": "B2g", "relative_intensity": null, "raman_active": true, "kinetic_energy": "O 98%", "motion": "stretches Mg–O"}, {"frequency_cm-1": 577, "symmetry": "Eg", "relative_intensity": null, "raman_active": true, "kinetic_energy": "O 100%", "motion": "stretches Mg–O"}, {"frequency_cm-1": 580, "symmetry": "A2u (∥ c)", "relative_intensity": 0, "raman_active": false, "kinetic_energy": "O 80%, Mg 19%"}, {"frequency_cm-1": 584, "symmetry": "Eu (⊥ c)", "relative_intensity": 0, "raman_active": false, "kinetic_energy": "O 78%, Mg 21%"}, {"frequency_cm-1": 585, "symmetry": "A1g", "relative_intensity": null, "raman_active": true, "kinetic_energy": "O 99%"}, {"frequency_cm-1": 589, "symmetry": "Eu (⊥ c)", "relative_intensity": 0, "raman_active": false, "kinetic_energy": "O 73%, Mg 27%"}, {"frequency_cm-1": 592, "symmetry": "Eg", "relative_intensity": null, "raman_active": true, "kinetic_energy": "O 71%, Mg 29%"}, {"frequency_cm-1": 593, "symmetry": "B2g", "relative_intensity": null, "raman_active": true, "kinetic_energy": "O 73%, Mg 27%"}, {"frequency_cm-1": 595, "symmetry": "B2u", "relative_intensity": null, "raman_active": false, "kinetic_energy": "O 73%, Mg 27%"}, {"frequency_cm-1": 598, "symmetry": "A1g", "relative_intensity": null, "raman_active": true, "kinetic_energy": "O 76%, Mg 24%"}, {"frequency_cm-1": 598, "symmetry": "B1g", "relative_intensity": null, "raman_active": true, "kinetic_energy": "O 73%, Mg 27%"}, {"frequency_cm-1": 598, "symmetry": "A1g", "relative_intensity": null, "raman_active": true, "kinetic_energy": "O 76%, Mg 24%"}, {"frequency_cm-1": 619, "symmetry": "A2u (∥ c)", "relative_intensity": 0, "raman_active": false, "kinetic_energy": "O 70%, Mg 29%"}, {"frequency_cm-1": 620, "symmetry": "Eu (⊥ c)", "relative_intensity": 0, "raman_active": false, "kinetic_energy": "O 71%, Mg 29%"}, {"frequency_cm-1": 630, "symmetry": "A1g", "relative_intensity": null, "raman_active": true, "kinetic_energy": "O 71%, Mg 29%"}, {"frequency_cm-1": 631, "symmetry": "A1g", "relative_intensity": null, "raman_active": true, "kinetic_energy": "O 71%, Mg 29%"}, {"frequency_cm-1": 631, "symmetry": "B1g", "relative_intensity": null, "raman_active": true, "kinetic_energy": "O 71%, Mg 29%"}]}, "ground_state": {"method": "r²SCAN+U", "program": "dft", "energy_above_hull_meV_per_atom": 4, "magnetic_order": "ferromagnetic", "kind_of_order_is_decided_in_this_method": false}, "notes_on_the_results": {"notes": ["The Born charges, as means over directions and each element's atoms, are 1.99 for Mg, 2.18 for Zn, 1.80 for Ni and −1.99 for O.", "The remaining notes are on the crystal's structure and ground state.", "The magnetic order is undecided, since the lowest states are too close to rank with confidence. The spins lie 8.4 Å or more apart and hardly couple, so they would be paramagnetic at all but the lowest temperatures.", "The gap depends on the order: in r²SCAN+U and on the same k-points, another state, with opposed spins and no net moment, has a gap that is 0.07 eV wider."]}, "run_times": {"this_property": ["r²SCAN+U finite-difference Γ-point phonons with their ground state (64 atoms, 3×3×3 k-mesh, spin-polarised): 29 min on 16 vCPUs (Intel Xeon).", "r²SCAN+U single point with Berry-phase polarisation, 52 runs (64 atoms, 3×3×3 k-mesh, spin-polarised): 24 s to 3.9 min each on 16 vCPUs, summing to 56 min.", "HSE06 single point (64 atoms, 4 k-points, spin-polarised): 33 s on 16 vCPUs (Intel Xeon).", "HSE06 DFPT permittivity and Born charges with their ground state (64 atoms, 4 k-points, further k-points of its own for the field's response, spin-polarised): 9.3 min on 32 vCPUs (Intel Xeon).", "Together these used 28 vCPU-hours."]}}